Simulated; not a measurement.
{"formula": "Tl2PaSn2S6", "space_group": "C2/m", "property": "electric field gradients and quadrupole couplings", "method": {"name": "r²SCAN+rVV10", "program": "dft", "known_error": "In our tests on 74 crystals, 83 quadrupole couplings of various elements lay typically 10% from the measured ones, and within 25% four times in five, though small ones can be far off."}, "notes": ["The gradients are for atoms at rest. Vzz is the tensor's principal value of largest size. A coupling is the size of eQVzz/h, for the isotope's tabulated quadrupole moment Q (Stone, IAEA, INDC(NDS)-0833, 2021). A site's number counts its element's sites in the structure's order.", "Spin–orbit coupling is left out, which can move the gradients at and beside Tl, Pa and Sn. In our tests it moved some heavy elements' by next to nothing, and Bi's in Bi₂Se₃ by over half.", "We haven't compared a gradient at Tl with measurement, so the known error doesn't cover it.", "The remaining notes are on the crystal's structure and ground state.", "Few compounds of Pa have been made, so a missing competing phase is likelier than usual."], "caution": "Some of these results are doubtful; see the notes after them.", "structure": {"cell": {"a": 6.996, "b": 11.984, "c": 7.711, "beta": 107.8}, "sites": [["Tl", "4g", 0, 0.1707, 0], ["Pa", "2c", 0, 0, 0.5], ["Sn", "4h", 0, 0.3324, 0.5], ["S", "4i", 0.2462, 0, 0.2975], ["S", "8j", 0.2259, 0.1607, 0.6969]], "relaxed_in": "r²SCAN+rVV10", "starting_structure": "a calculated one from the Alexandria database"}, "values": {"sites": {"Tl": {"Vzz_1e21_V_per_m2": -8.52, "asymmetry": 0.12}, "Pa": {"Vzz_1e21_V_per_m2": null}, "Sn": {"Vzz_1e21_V_per_m2": 1.08, "asymmetry": 0.23}, "S1": {"Vzz_1e21_V_per_m2": -6.82, "asymmetry": 0.2, "Vzz_axis": "towards a neighbouring Pa", "isotope": "33S", "quadrupole_coupling_size_MHz": 11.4, "highest_NQR_line_MHz": 5.76}, "S2": {"Vzz_1e21_V_per_m2": -5.71, "asymmetry": 0.47, "Vzz_axis": "towards a neighbouring Pa", "isotope": "33S", "quadrupole_coupling_size_MHz": 9.59, "highest_NQR_line_MHz": 4.97}}}, "ground_state": {"method": "r²SCAN+rVV10", "program": "dft", "energy_above_hull_meV_per_atom": 51, "magnetic_order": "none"}, "notes_on_the_results": {"notes": ["In 10²¹ V/m², Vzz comes out as +15.4 (asymmetry 0.15) at Pa. That isn't given as a value, since the f shell may be partly filled, and this calculation can't be relied on for which of its orbitals are filled.", "By Löwdin's projections, S1's p orbital along the axis of Vzz holds 1.59 electrons, and the two across it 1.47 each on average; S2's p orbital along the axis of Vzz holds 1.56 electrons, and the two across it 1.48 each on average. These counts move charge from anions to cations, so they compare only between sites with like neighbours, and to about 0.03 electron. In our tests an imbalance of under 0.2 electron followed the gradient poorly.", "At Tl and Sn, a coarser mesh of k-points may change the gradient by up to a quarter, or by 0.04 × 10²¹ V/m² where it is small.", "The remaining notes are on the crystal's structure and ground state.", "The ground state's Fermi level lies about 0.2 eV below a gap of about 0.9 eV, with 1 hole between them for every 11 atoms."]}, "run_times": {"this_property": ["r²SCAN+rVV10 single point with electric field gradients, 2 runs (11 atoms): 23 s (294 k-points) and 30 s (648 k-points) on 16 vCPUs (Intel Xeon).", "r²SCAN+rVV10 single point (11 atoms, 294 k-points): 23 s on 16 vCPUs (Intel Xeon).", "Together these used 20 vCPU-minutes."]}}